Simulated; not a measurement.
{"formula": "AgMnS2", "space_group": "C2/m", "property": "magnetic moments under pressure", "method": {"name": "r²SCAN, from cells of slightly less and more volume with the shape and atoms relaxed, at 0 K", "program": "dft", "known_error": "In our tests of r²SCAN on three strongly magnetic metals, the net moment's fall with pressure was within 12% of the measured one in two of them, but three times too small in YFe₂, and in 29 crystals whose d ln m/d ln V was 1 or more, another meta-GGA found no magnetic order in half, and typically differed by a factor of two in the rest."}, "notes": ["The remaining notes are on the crystal's structure and ground state.", "Without a U, r²SCAN can turn an insulating sulfide or selenide with moments into a metal, as r²SCAN did GaV₄S₈ in our tests, though most such metals had no gap in HSE06 either.", "r²SCAN can give a metal moments that are too large, or that the real one lacks, and can choose the wrong order."], "caution": "Some of these results are doubtful; see the notes after them.", "values": {"log_moment_slope_with_log_volume": 0.15, "hydrostatic_bulk_modulus_GPa": 38.0}, "structure": {"cell": {"a": 5.976, "b": 3.658, "c": 7.672, "beta": 110.24}, "sites": [["Ag", "2a", 0, 0, 0], ["Mn", "2c", 0, 0, 0.5], ["S", "4i", 0.2463, 0, 0.3174]], "relaxed_in": "r²SCAN", "starting_structure": "a calculated one from the Alexandria database"}, "ground_state": {"method": "r²SCAN", "program": "dft", "energy_above_hull_meV_per_atom": 28, "magnetic_order": "antiferromagnetic"}, "notes_on_the_results": {"notes": ["With 2% less and more volume (steps of 0.02 in ln V), and the shape and atoms relaxed, in the same magnetic order, the pressure changes by +0.72 and −0.80 GPa, which is a bulk modulus of 38.0 GPa. Each 1% of volume changes a by 0.32%, b by 0.20% and c by 1.09%, and the angles too.", "The integral of the spin density's size, which is 1.06 μB per atom, changes by −0.24% when squeezed and by +0.36% when stretched, so d ln m/d ln V is 0.15.", "In this method a strain lowers the structure's energy, so it is mechanically unstable, and these results are for it with its symmetry kept.", "The remaining notes are on the crystal's structure and ground state.", "The crystal's relaxation began in space group R-3m with 4 atoms in the primitive cell, and didn't keep that symmetry.", "The pattern of the opposed spins is in doubt, since the order that was lowest in rougher runs seems to lack a change of structure by which the ground state gained.", "Against the structure on which the magnetic orders were first compared, the lowest one's relaxation strains the crystal by up to 11.9% and shifts atoms by up to 0.22 Å."]}, "run_times": {"this_property": ["r²SCAN relaxation in a fixed cell, 9 runs (8 atoms, 560 k-points, spin-polarised): from 15 s (2 steps) to 26 s (4 steps) on 16 vCPUs (AMD EPYC), summing to 3.1 min."]}}